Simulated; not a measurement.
{"formula": "LaAu2InSi", "space_group": "P4/nmm", "property": "relaxed structure and formation energy", "method": {"name": "r²SCAN", "program": "our DFT code", "known_error": "On alloys and other crystals with few anions or none in our tests, it missed measured formation enthalpies by 0.05 eV per atom and volumes by 1.5% on average. Its competing phases and elements may have used any of our builds. Put on one zero, their energies agreed within 0.13 meV per atom in nine of ten, but about one magnetic run in fifty ended in another state."}, "notes": ["The values with spin–orbit coupling rest on a further run, with no atom moved. All the others leave it out. In our tests on six compounds, our DFT code and VASP differed by 0.01 eV per atom on average in the coupling's effect on the formation energy.", "The hull is built from a list of measured and predicted phases of these elements, in the same method. Most of those were relaxed by a learned potential and then loosely by DFT, which in a few left the potential's cell as it was.", "In our tests the cohesive energies of 22 transition metals missed by 0.4 eV per atom on average, and a compound carries its elements' errors in proportion.", "The states at the Fermi level are averaged over about 0.1 eV.", "A label such as Au1 counts that element's sites, in the structure's order.", "The formation energy is relative to double hcp La, fcc Au, tetragonal In and diamond Si.", "Our list of phases has no other structure of this formula, so none was compared."], "values": {"formation_energy_eV_per_atom": -0.745, "energy_above_hull_meV_per_atom": 0, "cohesive_energy_eV_per_atom": 4.31, "band_gap_eV": 0.0, "states_at_fermi_level_per_eV_per_atom": 0.35, "unenhanced_sommerfeld_coefficient_mJ_per_K2_per_mol_of_atoms": 0.82, "density_g_per_cm3": 10.37, "volume_Å3_per_atom": 21.64, "magnetic_order": "none", "formation_energy_with_spin_orbit_eV_per_atom": -0.772, "band_gap_with_spin_orbit_eV": 0.0, "states_at_fermi_level_with_spin_orbit_per_eV_per_atom": 0.35, "dimensions_of_bonding": 3, "is_polar": false, "nearest_neighbours_Å": {"Au–Si": 2.41, "Au–In": 2.82, "La–Si": 3.33}, "neighbours": {"La": "4 Si at 3.33 Å, 8 Au (4 at 3.34 and 4 at 3.37 Å) and 4 In at 3.74 Å [1 more Si at 3.86 Å]", "Au1": "4 Si at 2.59 Å, 4 Au at 3.13 Å and 4 La at 3.34 Å", "Au2": "1 Si at 2.41 Å, 4 In at 2.82 Å and 4 La at 3.37 Å", "In": "4 Au at 2.82 Å, 4 In at 3.13 Å and 4 La at 3.74 Å [distorted cuboctahedron]", "Si": "5 Au (1 at 2.41 and 4 at 2.59 Å) and 4 La at 3.33 Å [1 more La at 3.86 Å]"}, "lowest_mixture_of_other_formulas": [{"formula": "La3Au4Si4", "space_group": "Immm", "share_of_atoms": 0.55, "formation_energy_eV_per_atom": -0.846, "structure_is_from": "OQMD"}, {"formula": "AuIn2", "space_group": "Fm-3m", "share_of_atoms": 0.233, "formation_energy_eV_per_atom": -0.312, "structure_is_from": "the Materials Project"}, {"formula": "La4Au10In3", "space_group": "Cmce", "share_of_atoms": 0.189, "formation_energy_eV_per_atom": -0.781, "structure_is_by_analogy": true}, {"formula": "LaAu2In2", "space_group": "I4/mmm", "share_of_atoms": 0.028, "formation_energy_eV_per_atom": -0.7, "structure_is_from": "Alexandria"}], "energy_above_that_mixture_meV_per_atom": -40}, "structure": {"origin_choice": 2, "cell": {"a": 4.425, "c": 11.05}, "sites": [["La", "2c", 0.25, 0.25, 0.2268], ["Au", "2a", 0.75, 0.25, 0], ["Au", "2c", 0.25, 0.25, 0.659], ["In", "2b", 0.75, 0.25, 0.5], ["Si", "2c", 0.25, 0.25, 0.8774]], "relaxed_in": "r²SCAN", "before_relaxation": {"source": "a guess, made by putting other elements into a known structure and scaling its cell", "space_group": "P4/nmm", "origin_choice": 2, "cell": {"a": 4.432, "c": 10.831}, "sites": [["La", "2c", 0.25, 0.25, 0.2442], ["Au", "2a", 0.75, 0.25, 0], ["Au", "2c", 0.25, 0.25, 0.6295], ["In", "2b", 0.75, 0.25, 0.5], ["Si", "2c", 0.25, 0.25, 0.8627]]}}, "notes_on_the_results": {"notes": ["DFT reaches this structure both by itself and after a learned potential has taken the relaxation's first steps. No distortion of lower symmetry was looked for, except any that an order of spins or orbitals brings, so the crystal may be unstable against one.", "No lower state came from starting with parallel or opposed spins."]}, "run_times": {"relaxation_and_ground_state": ["The learned potential PET-MAD, first guess at the structure, which DFT may not use (10 atoms): 16 s on 4 vCPUs (Intel Xeon).", "Our DFT code, r²SCAN single point, 10 runs: from 9 s (10 atoms, 144 k-points, light settings) to 53 s (20 atoms, 72 k-points, spin-polarised, light settings) on 4 vCPUs (Intel Xeon), summing to 3.6 min.", "Our DFT code, r²SCAN single point, 2 runs (20 atoms, 72 k-points, spin-polarised, light settings): 15 to 19 s each on 16 vCPUs (Intel Xeon).", "Our DFT code, r²SCAN relaxation, 2 runs (10 atoms, 5 steps): 10 s (196 k-points) and 13 s (384 k-points) on 16 vCPUs (Intel Xeon).", "Our DFT code, r²SCAN relaxation (10 atoms, 72 k-points, 8 steps): 19 s on 4 vCPUs (AMD EPYC).", "Our DFT code, r²SCAN single point with band energies (10 atoms, 196 k-points, bands at 121 k-points): 10 s on 16 vCPUs (Intel Xeon).", "Our DFT code, r²SCAN single point with density of states (10 atoms, 147 k-points, 1,176-point k-mesh for the density of states): 7 s on 16 vCPUs (Intel Xeon).", "Our DFT code, r²SCAN+SOC single point with density of states (10 atoms, 147 k-points, 1,176-point k-mesh for the density of states): 29 s on 16 vCPUs (Intel Xeon).", "Together these used 44 vCPU-minutes."]}}